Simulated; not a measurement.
{"formula": "MnCrO4", "space_group": "Cmcm", "property": "Bader charges", "method": {"name": "r²SCAN+U (U = 1.7 eV on Mn and 1 eV on Cr), with Bader's analysis of the density", "program": "our DFT code", "known_error": "In our tests on over 100 crystals, our DFT code's and VASP's mean charges of an element differed by 0.01 e in the median, and by about 0.3 e at most, in perchlorates, where our DFT code's match a calculation with all the electrons."}, "notes": ["Sites are numbered by element in the order of the structure's list, and are given only where an element's atoms differ by 0.05 e or more.", "A Bader charge is not an oxidation state: in a salt it's usually smaller, and in an alloy it also counts how the atoms share the space.", "Our own script averages the atoms' charges, and gives any maximum of the density on a bond between two like atoms of a non-metal or metalloid to those atoms.", "The remaining notes are on the crystal's structure and ground state.", "A real form can lie above another if it is made at high pressure or temperature. DFT can also misrank two forms, as r²SCAN puts rutile above anatase, and hcp Co above bcc.", "In our tests on oxides, the gap in r²SCAN with a U missed measured ones by 0.5 eV on average, and was about as often too wide as too narrow.", "r²SCAN+U can choose the wrong magnetic order, or give one to a crystal that really has none."], "caution": "The crystal's structure or ground state is in some doubt; see the notes after the results.", "values": {"mean_charges_e": {"Mn": 1.69, "Cr": 2.19, "O": -0.97}, "charges_of_unlike_sites_e": {"O1": -0.89, "O2": -1.05}, "mean_basin_volumes_Å3": {"Mn": 9.3, "Cr": 7.3, "O": 14.8}}, "structure": {"cell": {"a": 5.571, "b": 8.365, "c": 6.518}, "sites": [["Mn", "4a", 0, 0, 0], ["Cr", "4c", 0, 0.3584, 0.25], ["O", "8f", 0, 0.2457, 0.0475], ["O", "8g", 0.2502, 0.4713, 0.25]], "relaxed_in": "r²SCAN+U (U = 1.7 eV on Mn and 1 eV on Cr)", "starting_structure": "a measured one from the Crystallography Open Database"}, "ground_state": {"method": "r²SCAN+U", "program": "our DFT code", "energy_above_hull_meV_per_atom": 68, "magnetic_order": "ferromagnetic"}, "notes_on_the_results": {"notes": ["The remaining notes are on the crystal's structure and ground state.", "Another structure of this formula, one built by analogy with a form of MnMoO₄, in space group P2/c, lies 22 meV per atom below the crystal.", "The gap depends on the magnetic order: on the k-points of the final runs in r²SCAN+U, an order with opposed spins at +1.7 meV per Mn has a gap about 0.9 eV wider than the given order's."]}, "run_times": {"this_property": ["Our DFT code, r²SCAN+U single point with Bader charges (12 atoms, 240 k-points, spin-polarised): 32 s on 4 vCPUs (AMD EPYC)."]}}